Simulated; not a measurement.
{"formula": "Sr2Pd3PtIn4", "space_group": "P-4m2", "property": "orbital make-up of the electronic states", "method": {"name": "r²SCAN, with Löwdin's projections of the states", "program": "our DFT code", "known_error": "In our tests on 61 crystals, our DFT code and VASP agreed within 0.05 eV on a centre and 1 point on a share nine times in ten, but another choice of orbitals often changes a share by 10 to 60% of itself, and typically moves a centre by 0.1 eV, or by 0.3 for an early metal's d and 0.7 for a metal's p."}, "notes": ["Our DFT code projects the states on free atoms' orbitals, made orthogonal by Löwdin's method, and our own script averages over energy, so counts and shares are approximate.", "A shell's centre is the mean energy of the middle 80% of its filled states, over all its element's atoms, and its marks are the means around their 10% and 90% points. Its count includes its share of the bonds, so a formally empty shell has one too.", "Energies are from the Fermi level, and states are counted down to −12 eV, or −17 for In 5s and In 5p. A shell may have gaps between its marks, so its centre is a mean and needn't be a level. Weight in a distant band can pull a mark far out, and the centre too.", "Densities of states are of both spins, and are converged to about 5%, except beside narrow peaks and in dips. Those at the Fermi level are averaged over about 0.1 eV, so beside a steep edge they take in its tail.", "The rest of the states lies in shells that aren't named, such as most elements' outer s, or in no orbital, as between the atoms. Most metals' empty p shells aren't projected on, so their neighbours' counts and shares take in part of that weight.", "The empty d shell of Sr is projected on for the shares, and not for the counts.", "The d shell of Sr is wide enough to take in part of the neighbours' states, so its weight at the Fermi level can be too high.", "These states are calculated without spin–orbit coupling, which would split In 5p and Pt 5d."], "values": {"filled_shells": {"Pd 4d": {"electrons_per_atom": 9.4, "centre_eV": -3.04, "lower_mark_eV": -4.1, "upper_mark_eV": -2.1}, "Pt 5d": {"electrons_per_atom": 9.2, "centre_eV": -3.03, "lower_mark_eV": -4.2, "upper_mark_eV": -1.9}, "In 5s": {"electrons_per_atom": 1.3, "centre_eV": -5.7, "lower_mark_eV": -7.6, "upper_mark_eV": -1.4}, "In 5p": {"electrons_per_atom": 2.2, "centre_eV": -2.58, "lower_mark_eV": -5.4, "upper_mark_eV": -0.3}}, "states_at_the_fermi_level_per_eV_per_atom": 0.47, "mean_states_per_eV_per_atom_in_ranges_from_the_fermi_level": {"−1.5 to 0 eV": 0.41, "−0.3 to 0 eV": 0.49, "0 to 0.3 eV": 0.45, "0 to 1.5 eV": 0.45}, "shares_at_the_fermi_level_percent": {"In 5p": 47, "Sr 4d": 18, "Pd 4d": 13, "Pt 5d": 7, "In 5s": 6, "the rest": 9}, "states_at_the_fermi_level_per_eV_per_atom_of_its_element": {"Sr 4d": 0.44, "Pd 4d": 0.2, "Pt 5d": 0.32, "In 5s": 0.076, "In 5p": 0.55}}, "structure": {"cell": {"a": 4.763, "c": 10.36}, "sites": [["Sr", "2g", 0, 0.5, 0.2341], ["Pd", "1a", 0, 0, 0], ["Pd", "2g", 0, 0.5, 0.6249], ["Pt", "1b", 0.5, 0.5, 0], ["In", "1c", 0.5, 0.5, 0.5], ["In", "1d", 0, 0, 0.5], ["In", "2g", 0, 0.5, 0.8797]], "relaxed_in": "r²SCAN", "starting_structure": "a calculated one from the Alexandria database"}, "ground_state": {"method": "r²SCAN", "program": "our DFT code", "energy_above_hull_meV_per_atom": 42, "magnetic_order": "none"}, "notes_on_the_results": {"notes": ["Within 1.5 eV of the Fermi level the density of states, per eV and atom and averaged over about 0.1 eV, is highest (0.52) at +0.60 eV. Within 1.5 eV of the Fermi level it is lowest (0.31) at −1.00 eV."]}, "run_times": {"this_property": ["Our DFT code, r²SCAN single point with density of states, 2 runs (10 atoms, 256 k-points, 1,372-point k-mesh for the density of states): 35 to 42 s each on 16 vCPUs (AMD EPYC).", "Of these, the runs added for the analysis of the shells (methods run: r²SCAN) used 11 vCPU-minutes.", "Of these, the runs added for the analysis of the Fermi level (methods run: r²SCAN) used 9.3 vCPU-minutes.", "A calculation may also rest on runs that weren't added for it."]}}